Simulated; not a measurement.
{"formula": "Li2HP3O9", "space_group": "P1", "property": "band gap", "method": {"name": "HSE06, without phonons or spin–orbit coupling, but for the values that name the coupling", "program": "dft"}, "notes": ["HSE06's band edges were sought on its k-mesh, at points where the ground state's bands lie at or near their edges, and where its own levels pointed to a narrower gap. So a place that symmetry doesn't fix is usually taken from those bands, and is only rough.", "Coordinates of k are in the reciprocal axes of the conventional cell."], "structure": {"cell": {"a": 6.658, "b": 6.495, "c": 7.367, "alpha": 93.13, "beta": 104.16, "gamma": 90.49}, "sites": [["Li", "1a", 0, 0, 0], ["Li", "1a", 0.1877, 0.259, 0.7112], ["Li", "1a", 0.4858, 0.988, 0.0158], ["Li", "1a", 0.695, 0.249, 0.7036], ["H", "1a", 0.4533, 0.5653, 0.6768], ["H", "1a", 0.7831, 0.683, 0.0428], ["P", "1a", 0.0436, 0.4699, 0.0821], ["P", "1a", 0.1314, 0.7747, 0.6394], ["P", "1a", 0.3437, 0.9957, 0.4017], ["P", "1a", 0.4864, 0.4714, 0.0824], ["P", "1a", 0.6879, 0.7801, 0.6283], ["P", "1a", 0.8224, 0.2521, 0.3149], ["O", "1a", 0.1752, 0.9437, 0.7892], ["O", "1a", 0.1693, 0.848, 0.447], ["O", "1a", 0.2347, 0.5733, 0.6807], ["O", "1a", 0.28, 0.5269, 0.1473], ["O", "1a", 0.2868, 0.022, 0.1968], ["O", "1a", 0.3889, 0.1739, 0.541], ["O", "1a", 0.4535, 0.298, 0.9376], ["O", "1a", 0.5411, 0.8439, 0.4384], ["O", "1a", 0.5723, 0.6744, 0.0448], ["O", "1a", 0.6075, 0.5681, 0.6694], ["O", "1a", 0.6244, 0.399, 0.2769], ["O", "1a", 0.7154, 0.9461, 0.7784], ["O", "1a", 0.7867, 0.0739, 0.1755], ["O", "1a", 0.882, 0.2259, 0.5198], ["O", "1a", 0.8893, 0.7208, 0.5664], ["O", "1a", 0.9422, 0.68, 0.0404], ["O", "1a", 0.987, 0.3083, 0.9274], ["O", "1a", 0.998, 0.4046, 0.2712]], "relaxed_in": "r²SCAN", "starting_structure": "a guess, made by putting other elements into another crystal's structure, and relaxing or resizing it with learned potentials"}, "values": {"band_gap_eV": 7.84, "gap_type": "indirect", "valence_top_at": "near k = (−0.51, 0.02, 0.41)", "conduction_bottom_at": "Γ", "least_direct_gap_eV": 7.87, "least_direct_gap_at": "Γ", "band_gap_with_spin_orbit_eV": 7.84}, "ground_state": {"method": "r²SCAN", "program": "dft", "energy_above_hull_meV_per_atom": 5, "band_gap_eV": 6.63, "magnetic_order": "none"}, "notes_on_the_results": {"notes": ["Spin–orbit coupling doesn't change the gap in r²SCAN on this structure, and so is taken not to change HSE06's."], "on_the_method": {"known_error": "In our tests on 19 crystals other than halides to which it gave over 6 eV, HSE06 missed the measured gap, mostly an edge of absorption, by 0.65 eV on average, and was usually too narrow."}}, "run_times": {"this_property": ["HSE06 single point with band energies (30 atoms, 3×3×3 k-mesh, bands at 9 k-points): 29 s on 16 vCPUs (AMD EPYC).", "r²SCAN+SOC single point with band energies (30 atoms, 36 k-points, with a search for the band edges over many further k-points): 55 s on 16 vCPUs (AMD EPYC).", "Together these used 22 vCPU-minutes.", "Of these, the runs added for a study of the band edges with spin–orbit coupling (methods run: r²SCAN+SOC) used 15 vCPU-minutes.", "A calculation may also rest on runs that weren't added for it."]}}